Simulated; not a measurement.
{"property": "capture of carriers at a defect's level", "host": "α-Al₂O₃", "formula": "Al2O3", "space_group": "R-3c", "defect": "an interstitial Ta", "symbol": "Ta_i", "level": "(-1/-2)", "method": "Every value is calculated by DFT, and not measured, in our plane-wave PAW DFT code. Each is under its method's name: the screened hybrid HSE06; DD-r²SCAN, which is r²SCAN with a share of 1/ε∞ = 0.322 of unscreened exact exchange; the middle-range hybrid HISS; or plain r²SCAN, whose gap is too narrow. The cell has 190 sites, on r²SCAN's lattice, with one mean-value k-point and smooth cutoffs centred on 510 eV (HSE06 and HISS) and 540 eV (DD-r²SCAN and r²SCAN). Each charge's start came from a search of many sites, shapes and spins in r²SCAN and HSE06. HSE06 relaxed those starts. To find two states that a downhill path joins, one charge's structure is then given the other charge and relaxed. Each method relaxed both states at those spins, and followed each along the line through the minima, with closed shells kept unpolarised. Lower electronic states were searched for at both minima's structures, and not at the other points. The points take a looser SCF tolerance than the default, which moved a test's energy by under 0.2 meV. Where the carrier leaves its orbital on the defect, the difference of the two curves is extended as a straight line. Levels have Kumagai and Oba's correction (Phys. Rev. B 89, 195205), and count from that method's own band edges. The ions beyond the cell are added, as a second vibration that a point charge displaces, to the relaxation energies, Huang–Rhys factors, light, barriers and cross-sections. Cross-sections follow Alkauskas, Yan and Van de Walle (Phys. Rev. B 90, 075202), on each method's anharmonic curves. All take HSE06's electron–phonon coupling with the bands within 26 meV of the edge, uncorrected for the cell's charge, and a point charge's Sommerfeld factor at HSE06's harmonic mean mass. That analysis is by our own code. There is no spin–orbit coupling, dispersion term, vibrational entropy or narrowing of the gap by vibrations.", "lab_check": {"result": "This kind missed most of the marks that were set before it was compared with measurements. Only its levels passed. The figures are HSE06's, mostly for Si, Ge and GaN, and no gate oxide or silicon nitride was checked.", "levels": "Passed in HSE06 and DD-r²SCAN, and missed in the other two. 55 of 57 were found, and missed by 0.13 eV on average (10% of the gap), and by up to 0.67. DD-r²SCAN's missed by 0.13, HISS's by 0.18 and r²SCAN's by 0.28. Differences within a host missed by 0.14 eV, which is 90% of their mean size, though those over 0.2 eV had the right sign in 93% of pairs. The only three in oxides (Ga₂O₃ and ZnO) were all about 0.4 eV too shallow (34 to 71% of their depth). HSE06's gaps of GaN and AlN are 8% too narrow, and the other hybrids' 5 to 16% too wide. Oxides' gaps may be further off.", "relaxation_energies": "Missed. 20 were too large by 0.17 eV on average (53% of the measured mean), as an offset and not a factor, and the other hybrids' were larger still. In GaN about 0.07 eV of that comes from how the measured ones are defined. Changes within a host were good to 28%, and those over 0.1 eV had the right sign in 96% of pairs. Ten phonon energies were 37% too low, largely as they leave out the ions beyond the cell.", "light": "Missed. All 16 energies were too low, by 0.45 eV on average (17%; DD-r²SCAN's missed by 12% and HISS's by 11%) and by up to 1.3 in ZnO, though changes over 0.2 eV within a host all had the right sign. Ten widths in GaN were within 11% on average, but their order was unreliable.", "cross_sections": "Missed badly. 30 of 44 got a value. The 16 that release under three times their relaxation energy were off by a median factor of 10, and by up to 10⁵. The other 14 were off by a median factor of about 6,000, and by up to 10¹⁰ or more, nearly all too low, as were all 7 at attractive centres.", "barriers": "Missed. The cross-sections' own had a value for only 11, which missed by 0.02 eV on average, or as much as their size. Of the 16 classical barriers on the curves, 8 were under 0.1 eV, and the rest were 0.12 to 2.3 eV. So a high barrier or a small cross-section here doesn't show that the real capture is slow."}, "known_error": "A random sample, of 69 levels of 25 defects, was repeated in HSE06 in a cell about twice as large, at one k-point. In gaps over 2 eV the levels moved by 0.3% of the gap on average, the relaxation energies by 1.5% of their mean and the barriers by 5% of theirs. In narrower gaps those were 1.3%, 7% and 27%, the last mostly in a few cases. Cross-sections typically moved under twofold, but at worst by over 10⁵ (in Ge). By the later, fuller set of those repeats, about one in nine distances between the minima, and one in seven Huang–Rhys factors, moved by 10% or more. Searching 26 crossings in all coordinates changed their barriers by about 20% of their mean, and lowered 5 by over 0.1 eV. In a small cell, VASP's HSE06 repeated 172 sums of the two relaxation energies to 0.3% of their mean in the wider gaps, and to 0.5% in the narrower. In one more it ended in another electronic state, and was 55% higher. A barrier that rests on an extended curve is rough. Searching 47 defects again, with three times the random moves, found a state that was over 0.1 eV lower at 5 of their 154 stable charges (3%), all in oxides.", "definitions": "Q is the mass-weighted distance along the straight line from the higher charge's minimum (x = 0) to the lower's (x = 1). A charge's relaxation energy is its energy at the other's structure above its own minimum. Its phonon energy is from the cell's curvature along Q about that minimum, and its Huang–Rhys factor counts the phonons in its relaxation. A barrier on the curves is the least classical energy at which the two states meet, with the carrier at its band's edge. Tunnelling or a crossing off the line can make a real activation energy far lower, and a repulsive centre's field adds to it. Marcus's is (released − λ)²/4λ, for the mean relaxation energy λ, where the two are within twofold. A capture is inverted if it releases more than the final charge's relaxation energy. Light's energies are vertical ones, between the level and that band's edge. They're given where they lie in the gap and both charges keep the carrier on the defect, and don't show that it glows. A width is at half height, for a Gaussian. It takes one vibration along the line for all those in the cell, and so is narrower than they would give wherever soft and stiff ones both take part. A cross-section is for direct capture by many phonons alone, into one final structure, and is the coefficient over √(3kT/m), with the density-of-states mass. It leaves out capture through excited or hydrogen-like states, other vibrations, Auger capture and light, so a real one can be far larger. The carrier is taken to be in its band, though many oxides trap holes by themselves. A host's atom between the sites, with an empty site beside it, has sometimes just swung aside by about 1 Å, with its bonds whole. A small v is a vacancy.", "notes_with_values_in_HSE06_unless_they_name_another_method": ["Some of these results are doubtful; see the notes after them."], "band_gap_eV": {"HSE06": 8.11, "DD-r²SCAN": 10.15, "HISS": 9.45, "r²SCAN": 7.15}, "level_above_valence_band_eV": {"HSE06": 6.01, "DD-r²SCAN": 7.22, "HISS": 6.77, "r²SCAN": 5.27}, "distance_between_the_minima_u½Å": {"HSE06": 1.97, "DD-r²SCAN": 2.04, "HISS": 2.07, "r²SCAN": 1.89}, "longest_move_of_an_atom_Å": {"HSE06": 0.16, "DD-r²SCAN": 0.16, "HISS": 0.17, "r²SCAN": 0.15}, "part_of_each_relaxation_energy_from_ions_beyond_the_cell_eV": 0.39, "states": [{"charge": -1, "net_spin_μB": 2, "structure_in_HSE06": "One O lies between the sites, with 4 Al at 1.84 to 1.99 Å and 3 O at 2.21 to 2.29 Å. One Ta lies between the sites, with 5 O at 2.11 to 2.28 Å and 4 Al at 2.33 to 2.65 Å. One O lies between the sites, with 4 Al at 1.83 to 1.97 Å and 3 O at 2.21 to 2.27 Å. A 4-fold site of O is empty, 1.04 Å from the O, 3.02 Å from the Ta and 1.25 Å from the O. A 4-fold site of O is empty, 3.15 Å from the O, 1.60 Å from the Ta and 2.82 Å from the O. The two empty sites are 2.53 Å apart. Of the host's other atoms, these have drawn apart: Al–O from 1.86 to 2.56 Å.", "relaxation_energy_eV": {"HSE06": 1.2, "DD-r²SCAN": 1.26, "HISS": 1.27, "r²SCAN": 1.17}, "phonon_energy_meV": {"HSE06": 42, "DD-r²SCAN": 43, "HISS": 42, "r²SCAN": 43}, "Huang_Rhys_factor": {"HSE06": 23.0, "DD-r²SCAN": 24.0, "HISS": 24.0, "r²SCAN": 22.0}}, {"charge": -2, "net_spin_μB": 1, "structure_in_HSE06": "One O lies between the sites, with 4 Al at 1.83 to 1.95 Å and 3 O at 2.21 to 2.30 Å. One Ta lies between the sites, with 5 O at 2.13 to 2.32 Å and 4 Al at 2.32 to 2.57 Å. One O lies between the sites, with 4 Al at 1.79 to 1.93 Å and 3 O at 2.23 to 2.28 Å. A 4-fold site of O is empty, 1.06 Å from the O, 2.99 Å from the Ta and 1.29 Å from the O. A 4-fold site of O is empty, 3.20 Å from the O, 1.55 Å from the Ta and 2.92 Å from the O. The two empty sites are 2.53 Å apart. Of the host's other atoms, these have drawn apart: Al–O from 1.86 to 2.55 Å.", "relaxation_energy_eV": {"HSE06": 1.17, "DD-r²SCAN": 1.23, "HISS": 1.24, "r²SCAN": 1.15}, "phonon_energy_meV": {"HSE06": 41, "DD-r²SCAN": 41, "HISS": 41, "r²SCAN": 42}, "Huang_Rhys_factor": {"HSE06": 23.0, "DD-r²SCAN": 24.0, "HISS": 24.0, "r²SCAN": 22.0}}], "electron_capture": {"reaction": "Ta_i(-1) + e⁻ → Ta_i(-2)", "centre": "repulsive", "energy_released_eV": {"HSE06": 2.11, "DD-r²SCAN": 2.93, "HISS": 2.68, "r²SCAN": 1.88}, "Marcus's_barrier_eV": {"HSE06": 0.18, "DD-r²SCAN": 0.57, "HISS": 0.4, "r²SCAN": 0.11}, "emitted_light_eV": {"HSE06": 0.93, "DD-r²SCAN": 1.7, "HISS": 1.44, "r²SCAN": 0.73}, "its_width_at_0_K_eV": {"HSE06": 0.64, "DD-r²SCAN": 0.65, "HISS": 0.65}, "absorbed_light_that_frees_the_carrier_eV": {"HSE06": 3.3, "DD-r²SCAN": 4.19, "HISS": 3.95, "r²SCAN": 3.05}, "direct_multiphonon_cross_section_at_300_K_cm²": {"HSE06": 1.4e-19, "DD-r²SCAN": 9.4e-23, "HISS": 1.7e-21, "r²SCAN": 5.2e-19}, "its_range_among_the_hybrids_in_decades": 3.2, "in_HSE06": {"coupling_eV_per_u½Å": 0.012, "coupling_taken_at": "Ta_i(-2)", "Sommerfeld_factor_at_300_K": 0.011, "coefficient_at_300_K_cm³_per_s": 2.6e-12, "cross_section_cm²": {"150 K": 2.2e-20, "450 K": 4.3e-19}, "its_activation_energy_near_300_K_eV": 0.07}}, "hole_capture": {"reaction": "Ta_i(-2) + h⁺ → Ta_i(-1)", "centre": "attractive", "energy_released_eV": {"HSE06": 6.01, "DD-r²SCAN": 7.22, "HISS": 6.77, "r²SCAN": 5.27}, "barrier_rests_on_an_extended_curve_in": "HSE06, DD-r²SCAN, HISS and r²SCAN", "barrier_on_the_curves_eV": {"HSE06": "over 2.5", "DD-r²SCAN": "over 2.5", "HISS": "over 2.5", "r²SCAN": "over 2.5"}, "Marcus's_barrier_eV": {"HSE06": "over 2.5", "DD-r²SCAN": "over 2.5", "HISS": "over 2.5", "r²SCAN": "over 2.5"}, "emitted_light_eV": {"HSE06": 4.81, "DD-r²SCAN": 5.96, "HISS": 5.5, "r²SCAN": 4.1}, "its_width_at_0_K_eV": {"HSE06": 0.65, "DD-r²SCAN": 0.66, "HISS": 0.66, "r²SCAN": 0.64}, "absorbed_light_that_frees_the_carrier_eV": {"HSE06": 7.18, "DD-r²SCAN": 8.45, "HISS": 8.01, "r²SCAN": 6.42}, "doubts_on_the_cross_section": "In HSE06 the capture releases over three times its relaxation energy, where one vibration gives far too little, and other routes usually take over. An attractive centre often captures much faster through its hydrogen-like states.", "direct_multiphonon_cross_section_at_300_K_cm²": {"HSE06": "under 1e-24", "DD-r²SCAN": "under 1e-24", "HISS": "under 1e-24", "r²SCAN": "under 1e-24"}, "in_HSE06": {"coupling_eV_per_u½Å": 0.0072, "coupling_taken_at": "Ta_i(-1)", "Sommerfeld_factor_at_300_K": 31.0}}, "agreement_between_methods": {"the_level_lies": {"in the gap's upper half": "HSE06, DD-r²SCAN, HISS and r²SCAN"}, "the_lower_barrier_on_the_curves_is": {"the electron's": "HSE06, DD-r²SCAN, HISS and r²SCAN"}, "the_electron's_capture_is": {"inverted": "HSE06, DD-r²SCAN, HISS and r²SCAN"}, "the_hole's_capture_is": {"inverted": "HSE06, DD-r²SCAN, HISS and r²SCAN"}, "range_of_λ_among_the_hybrids_as_percent_of_its_mean": 6}, "atoms_in_HSE06": {"orbital_that_takes_the_carrier": "By Löwdin's projections at x = 0.5 and one k-point, which can make like atoms differ, it has 53% on Ta1 (mostly d), 14% on Al4 (mostly s) and 6% on Al5 (mostly p), and 0% on the half of the atoms that is furthest from the defect.", "bonds_and_near_distances_that_change_most_Å_from_-1_to_-2": ["Al4–O10 2.056 → 2.242", "O5–Al4 2.157 → 2.320", "Al3–O9 1.936 → 2.057", "Al1–O8 2.175 → 2.278", "Al2–O7 2.253 → 2.356", "O11–Al4 1.949 → 2.026"], "columns": "atom | place at x = 0, in Å from the defect's middle | move to x = 1, in Å | moments at x = 0 and 1, in μB | Bader charges likewise", "nearest_atoms": ["O1 | 1.55 0.13 0.73 | 0.05 0.02 -0.01 | 0.02 0.00 | -1.72 -1.73", "Ta1 | -1.93 0.06 0.69 | 0.04 -0.06 0.01 | 1.16 0.63 | -0.38 -0.80", "O2 | 0.63 0.75 -1.17 | 0.09 0.04 -0.05 | 0.05 0.01 | -1.73 -1.75", "Al1 | 0.44 1.57 0.46 | -0.02 -0.06 -0.06 | 0.05 0.02 | 2.58 2.57", "Al2 | 2.50 0.25 -0.88 | 0.02 -0.02 0.00 | 0.00 0.00 | 2.59 2.59", "Al3 | 0.11 -0.99 -1.50 | -0.07 0.06 0.11 | 0.04 0.00 | 2.47 2.35", "Al4 | -2.11 -2.54 0.68 | -0.05 0.03 -0.15 | 0.11 0.02 | 2.37 2.20", "Al5 | 0.31 -1.22 1.28 | -0.01 0.01 -0.03 | 0.09 0.04 | 2.48 2.45", "Al6 | 0.34 1.54 -2.89 | 0.01 0.00 -0.01 | 0.00 0.00 | 2.59 2.59", "Al7 | 2.43 0.25 2.52 | -0.01 0.01 -0.03 | 0.00 0.00 | 2.59 2.58", "O3 | -1.32 1.94 -0.04 | -0.01 -0.01 -0.01 | 0.06 0.04 | -1.65 -1.67", "O4 | -0.48 0.37 2.20 | 0.00 0.02 0.04 | 0.07 0.05 | -1.67 -1.67", "O5 | -2.94 -1.18 2.13 | -0.03 0.04 0.07 | 0.06 0.02 | -1.67 -1.67", "O6 | -3.91 0.14 -0.14 | 0.00 -0.02 -0.01 | 0.05 0.04 | -1.67 -1.68", "O7 | 2.13 1.72 -2.54 | 0.02 0.06 -0.07 | 0.01 0.00 | -1.72 -1.71", "O8 | 1.71 1.90 2.19 | 0.01 0.01 0.03 | 0.00 0.00 | -1.72 -1.72", "O9 | 1.88 -0.99 -2.28 | 0.02 0.01 0.01 | 0.00 0.00 | -1.72 -1.72", "O10 | -0.67 -2.55 2.14 | 0.03 0.02 0.03 | 0.01 0.02 | -1.75 -1.74", "O11 | -2.86 -3.73 2.03 | -0.01 0.02 -0.03 | 0.00 0.00 | -1.73 -1.73"]}, "curves_in_HSE06": {"columns": "x | Q in u½Å | the cell's energy in eV above its own minimum, of Ta_i(-1) | of Ta_i(-2). Brackets mark a point that the curve leaves out, as one charge's electrons are changing their state there or before it, and a dash one that wasn't obtained.", "points": ["-1.69 | -3.33 | 2.618 | (5.424)", "-1.26 | -2.48 | 1.413 | 4.028", "-0.84 | -1.65 | 0.609 | 2.650", "-0.41 | -0.81 | 0.145 | 1.558", "0.00 | 0.00 | 0.000 | 0.778", "0.25 | 0.49 | 0.051 | 0.437", "0.50 | 0.98 | 0.204 | 0.194", "0.75 | 1.48 | 0.455 | 0.049", "1.00 | 1.97 | 0.803 | 0.000", "1.42 | 2.80 | 1.609 | 0.141", "1.88 | 3.69 | 2.755 | 0.602", "2.33 | 4.59 | (4.179) | 1.402", "2.81 | 5.53 | – | 2.603"]}, "host_crystal": {"primitive_cell_Å": ["-4.7596 0.0000 0.0000", "2.3798 -4.1219 0.0000", "-2.3798 1.3740 4.3321"], "supercell_matrix": [[-2, -3, -1], [0, 2, -1], [3, 0, -1]], "nearest_image_Å": 12.7, "means_over_directions_in_r²SCAN": {"optical_permittivity": 3.1, "static_permittivity": 10.1, "mean_longitudinal_optical_phonon_meV": 108}, "masses_of_one_band_and_valley_in_HSE06": {"electron": {"density_of_states": 0.38, "harmonic_mean": 0.38}, "hole": {"density_of_states": 2.1, "harmonic_mean": 0.9}}}, "notes_on_the_results": {"notes_with_values_in_HSE06_unless_they_name_another_method": ["This Ta_i(-1) lies 0.94 eV above the lowest that was found at that charge, and so is metastable. The level between the two charges' lowest states is at 6.95 eV from the valence band's edge.", "Ta_i(-1) is never the lowest charge (a negative U), by at least 0.20 eV: 0 and -2 are equal at 7.15 eV from the valence band's edge."]}, "run_times": ["HSE06 relaxation and search for lower electronic states in our DFT code, 4 runs (191 atoms): 22 to 28 s each on one H100.", "HSE06 in our DFT code: both charges' relaxations, the points of both curves, and the searches for lower electronic states (191 atoms): 255 s on one H100.", "HSE06 relaxation of the perfect supercell, and band edges in the primitive cell, in our DFT code (190 atoms): 22 s on one H200.", "HSE06 electron–phonon couplings with the band edges in our DFT code (191 atoms): 131 s on one H100.", "DD-r²SCAN in our DFT code: both charges' relaxations, the points of both curves, and the searches for lower electronic states (191 atoms): 290 s on one H100.", "DD-r²SCAN relaxation of the perfect supercell, and band edges in the primitive cell, in our DFT code (190 atoms): 14 s on one H200.", "HISS in our DFT code: both charges' relaxations, the points of both curves, and the searches for lower electronic states (191 atoms): 260 s on one H100.", "HISS relaxation of the perfect supercell, and band edges in the primitive cell, in our DFT code (190 atoms): 28 s on one H200.", "r²SCAN in our DFT code: both charges' relaxations, the points of both curves, and the searches for lower electronic states (191 atoms): 872 s on 32 vCPUs (AMD EPYC 9755).", "r²SCAN relaxation of the perfect supercell, and band edges in the primitive cell, in our DFT code (190 atoms): 12 s on 32 vCPUs (AMD EPYC)."]}